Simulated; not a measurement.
{"formula": "KCrO3Cl", "space_group": "P2_1/c", "property": "lattice thermal conductivity", "of": {"temperature_K": 600}, "method": {"name": "the phonons' Boltzmann equation with three-phonon, four-phonon and isotope scattering, and wave-like tunnelling between branches, on forces from r²SCAN", "program": "The DFT code, phono3py 4.13 and FourPhonon 1.3, with our own scripts for the force constants", "known_error": "In our tests near 300 K, some in PBEsol, crystals that were too anharmonic for this method or had imaginary modes came out at 0.3 to 4 times the measured value."}, "notes": ["An element's sites are numbered in the order in which the structure lists them.", "Wavevectors q are in the reciprocal axes of the conventional cell.", "The remaining notes are on the crystal's structure and ground state.", "In a chromate or an alkali metal's vanadate, the gap in r²SCAN can be too wide, as four were by 15 to 23% in our tests."], "caution": "Some of these results are doubtful; see the notes after them.", "values": {"conductivity_W_per_m_K": null}, "structure": {"cell": {"a": 8.099, "b": 7.273, "c": 7.732, "beta": 93.12}, "sites": [["K", "4e", 0.1737, 0.1433, 0.141], ["Cr", "4e", 0.2214, 0.623, 0.1368], ["Cl", "4e", 0.4485, 0.7193, 0.6533], ["O", "4e", 0.0709, 0.7336, 0.619], ["O", "4e", 0.2089, 0.5026, 0.3087], ["O", "4e", 0.2213, 0.0105, 0.4726]], "relaxed_in": "r²SCAN", "starting_structure": "a measured one from the Crystallography Open Database"}, "ground_state": {"method": "r²SCAN", "program": "dft", "energy_above_hull_meV_per_atom": 9, "magnetic_order": "none"}, "notes_on_the_results": {"notes": ["The conductivity isn't settled, since at 600 K the calculated widths of its phonons are on average 67.0% of their frequencies, counting none as over 100%, and we trust this perturbation theory only up to 8%. Without four-phonon scattering, whose calculated rates are unsure once they are so high, the mean width would be 19.3%. The fitted force constants give no imaginary phonon.", "The solution itself came to 1.18 W/(m K), as a mean over directions. That and the figures below may be far off, and count as no values. In our tests, crystals that were too anharmonic mostly came out at 0.4 to 0.9 times their measured conductivities, but CuI at 4 times. The force constants were fitted to the forces in 70 randomly displaced supercells, with Born charges found by perturbation theory with r²SCAN.", "By direction, the solution came to 0.89 W/(m K) along a, 1.26 along b and 1.40 along c.", "The heat capacity is 2.01 MJ/(m³ K). In displacements as large as classical thermal motion's, the cubic forces are 22% of the harmonic ones. The strongest bonds set that figure, which says little of a loosely held atom. Over all the modes, most of which carry little heat, the phonons' widths are on average 67.0% of their frequencies, and would be 19.3% without four-phonon scattering. Four-phonon collisions make 80% of the scattering of those that carry the heat.", "Half of the heat is carried by phonons below 56 cm⁻¹, and nine tenths below 402, in a spectrum that reaches 1042 and whose widest gap runs from 487 to 971. Half is carried by free paths of over 0.07 nm, in modes that hold 4.4% of the heat capacity. Half is carried by phonons that are faster than 1.0 km/s, and half by those that live longer than 0.07 ps. These medians follow whichever modes still carry the heat, so more scattering can raise them.", "By frequency, in steps of 50 cm⁻¹ from zero, the shares of the heat are 46, 20, 9, 5, 2, 0, 6, 2, 1 and 5%, with 4% above 500. By branch, counted from the lowest at each wavevector, the first 6 carry 10, 19, 10, 4, 2 and 3%, and the other 66 together 53%.", "These are the 8 modes with the largest shares of the heat on this mesh of 245 wavevectors, each with its number of equivalent wavevectors, its frequency, speed and lifetime, and their joint share: branch 2 at q = (0, 1/7, 1/7), ×4, 21 cm⁻¹, 2.3 km/s, 0.33 ps, 4.1%; branch 3 at q = (1/5, 0, 0), ×2, 24 cm⁻¹, 2.8 km/s, 0.28 ps, 3.8%; branch 2 at q = (0, 0, 1/7), ×2, 12 cm⁻¹, 1.9 km/s, 0.61 ps, 2.7%; branch 1 at q = (1/5, 0, 0), ×2, 7 cm⁻¹, 0.99 km/s, 1.4 ps, 2.5%; branch 3 at q = (0, 0, 1/7), ×2, 23 cm⁻¹, 3.5 km/s, 0.15 ps, 2.2%; branch 2 at q = (1/5, 0, −2/7), ×2, 24 cm⁻¹, 1.7 km/s, 0.62 ps, 1.8%; branch 2 at q = (0, 0, 2/7), ×2, 22 cm⁻¹, 1.7 km/s, 0.56 ps, 1.6%; branch 2 at q = (0, 1/7, 2/7), ×4, 30 cm⁻¹, 2.1 km/s, 0.15 ps, 1.3%. The modes nearest Γ also stand for the longer waves that the mesh misses, so their shares, and those of the lowest frequencies, depend on the mesh. The four-phonon rates are sampled at random, so the lifetime and share of a mode that is scattered mostly that way can be far off.", "It would be 10% higher without four-phonon scattering, the same with one isotope of each element, and the same by relaxation times. Tunnelling between modes gives 99% of it, or 1.2 W/(m K), which is left out of the shares of the heat above. In grains of 100 nm, whose walls scatter every phonon, it is 1.19 W/(m K), or 101% as much. That includes 1.2 W/(m K) of tunnelling, which was calculated again with the walls' scattering added to the modes' widths. Of the heat in those grains, tunnelling aside, half is carried below 56 cm⁻¹ and nine tenths below 403, and the lowest three branches carry 38%. With tunnelling, the conductivity within such a grain is 0.89 W/(m K) along a, 1.26 along b and 1.40 along c. Tunnelling isn't calculated again for the mean values without four-phonon scattering and with one isotope of each element, but is held at 1.2 W/(m K).", "By the fitted force constants, the lowest optical mode at Γ is 34 cm⁻¹, with 51% of its kinetic energy on O (26% on O1 and 14% on O2) and 43% on K; and the lowest mode of the waves that double the cell, at q = (0, 1/2, 0), is 10 cm⁻¹, with 59% of its kinetic energy on O (22% on O1 and 20% on O3) and 32% on K. Under 40 cm⁻¹ the fit can be off by tens of cm⁻¹, and can hide a weak instability. A mode can be low because its atoms are heavy, so these shares needn't show which atom is held most loosely.", "At 600 K its phonons are strongly damped. Heat then also shifts their frequencies, which is left out, and can change the value by a third or more. The widths and the four-phonon share may be too high, and the conductivity too low, since the crystal has stiff bonds, with phonons up to 1042 cm⁻¹, and where such bonds swing, as in a molecular ion, this method can overstate four-phonon scattering.", "In its harmonic spectrum, by frozen waves, a mode at Γ or on the zone's boundary is too soft, beside the calculation's noise, to be sure of its frequency or that it's real."]}, "run_times": {"this_property": ["Drawing of randomly displaced supercells: 3 s on 4 vCPUs (AMD EPYC).", "r²SCAN single point, 74 runs: from 10 s (72 atoms, 4 k-points) to 28 s (120 atoms, 4 k-points) on 16 vCPUs (AMD EPYC), summing to 20 min.", "r²SCAN DFPT permittivity and Born charges with their ground state (24 atoms, 24 k-points, further k-points of its own for the field's response): 20 s on 16 vCPUs (AMD EPYC).", "phono3py and FourPhonon, phonon Boltzmann transport with three-phonon scattering and randomly sampled four-phonon processes, after a fit of force constants to given forces (24 atoms, 245 three-phonon q-points): 5.8 min on 16 vCPUs (AMD EPYC).", "Together these used 7.0 vCPU-hours."]}}